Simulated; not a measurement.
{"series": "ZrBr4* + H* → ZrBr3* + HBr*, on the clean faces of conductors", "what_changes": "the face", "about": "These values are gathered from the members' own records, and the series may have further members that aren't given here. A pair of members is compared in the methods that have both. The methods disagree on it if two put it in opposite orders, each by more than any stated margin, and it's otherwise too close to tell if one is within that margin. Signs are counted likewise. A percentage is null where the mean size is within the margin. Agreement between methods doesn't show that they're right.", "quantities": [{"quantity": "the reaction's energy, in eV", "methods_and_checks": ["Plane-wave PAW DFT. rev-vdW-DF2 made the structures and vibrations, from starts that learned potentials proposed, and r²SCAN+rVV10, optB88-vdW and RPBE are single points on those structures. optB88-vdW is close kin to rev-vdW-DF2, so their agreement shows little, and RPBE has no dispersion, so it binds large fragments too weakly. A star marks what is adsorbed. Each fragment is alone in its cell on a clean face, where a film that grows is crowded and rough. Energies are electronic, with no zero-point energy unless they say so. Against 9 binding energies of H, O and small molecules on Ru, Rh and Ir, derived from measurements, the mean absolute error was 0.33 eV (29% of the mean size) in rev-vdW-DF2, 0.49 (43%) in r²SCAN+rVV10, 0.33 (29%) in optB88-vdW and 0.29 (25%) in RPBE. In rev-vdW-DF2, all of them were too strong. RPBE's error is mostly that of NH₃ and two alkanes, which it binds too weakly or not at all. In rev-vdW-DF2, 7 differences between them of over 0.2 eV (0.61 on average) were 25% off, and 100% had the right sign. So rev-vdW-DF2 missed our pass mark (0.2 eV and 25%, with differences under 50% off and 85% right in sign). Trends between faces are barely tested. No measured case had a halogen, a precursor or a large ligand, or was on Mo or a compound. In all 26 whole reactions that were checked against tabulated enthalpies (of metal halides, carbonyls and RuO₄), all four methods put the way from the gaseous precursor to the film too far uphill, by a mean 1.6 to 1.9 eV a molecule (47% to 57% of the mean size). Their spread doesn't show this error, and how it's shared among the steps is unknown."], "members": [{"member": "D0₂₃-ZrAl₃(110)", "rev-vdW-DF2": 2.23, "r²SCAN+rVV10": 2.46, "optB88-vdW": 2.27, "RPBE": 1.99}, {"member": "ZrSi₂(021)", "rev-vdW-DF2": 1.15, "r²SCAN+rVV10": 1.28, "optB88-vdW": 1.23, "RPBE": 1.15}], "agreement": {"margin": 0.05, "all methods but RPBE": {"on_each_member's_sign": {"agree": 2, "disagree": 0}, "on_each_pair's_order": {"agree": 1, "disagree": 0}}, "all methods": {"on_each_member's_sign": {"agree": 2, "disagree": 0}, "on_each_pair's_order": {"agree": 1, "disagree": 0}}, "r²SCAN+rVV10 against rev-vdW-DF2": {"on_each_member's_sign": {"agree": 2, "disagree": 0}, "on_each_pair's_order": {"agree": 1, "disagree": 0}, "mean_difference": 0.18, "mean_absolute_difference_as_percent_of_the_mean_size": 10.7, "mean_absolute_difference_in_changes_between_members_as_percent_of_their_mean_size": 9.3}, "optB88-vdW against rev-vdW-DF2": {"on_each_member's_sign": {"agree": 2, "disagree": 0}, "on_each_pair's_order": {"agree": 1, "disagree": 0}, "mean_difference": 0.06, "mean_absolute_difference_as_percent_of_the_mean_size": 3.6, "mean_absolute_difference_in_changes_between_members_as_percent_of_their_mean_size": 3.7}, "RPBE against rev-vdW-DF2": {"on_each_member's_sign": {"agree": 2, "disagree": 0}, "on_each_pair's_order": {"agree": 1, "disagree": 0}, "mean_difference": -0.12, "mean_absolute_difference_as_percent_of_the_mean_size": 7.1, "mean_absolute_difference_in_changes_between_members_as_percent_of_their_mean_size": 22.2}}}, {"quantity": "the barrier, as the rise from the reactants to the highest of them, the top and the products, in eV", "methods_and_checks": ["Plane-wave PAW DFT. rev-vdW-DF2 made the structures and vibrations, from starts that learned potentials proposed, and r²SCAN+rVV10, optB88-vdW and RPBE are single points on those structures. optB88-vdW is close kin to rev-vdW-DF2, so their agreement shows little, and RPBE has no dispersion, so it binds large fragments too weakly. A star marks what is adsorbed. Each fragment is alone in its cell on a clean face, where a film that grows is crowded and rough. Energies are electronic, with no zero-point energy unless they say so. Against 15 barriers of small molecules on Ru, Rh, Ir and NiAl, derived from measurements (three are those of functionals that match molecular beams, one of them RPBE), the mean absolute error was 0.41 eV (46% of the mean size) in rev-vdW-DF2, 0.50 (55%) in r²SCAN+rVV10, 0.35 (39%) in optB88-vdW and 0.16 (18%) in RPBE. On average rev-vdW-DF2 put the 7 from the gas 0.56 eV (77%) too low, the 5 splittings on the surface 0.29 eV (31%) too low and the 3 recombinations 0.28 eV (22%) too high. In rev-vdW-DF2, 29 differences between them of over 0.2 eV (0.87 on average) were 58% off, and 86% had the right sign. So rev-vdW-DF2 missed our pass mark (0.2 eV and 25%, with differences under 50% off and 85% right in sign). RPBE met it. Trends between faces are barely tested. No measured case had a halogen, a precursor or a large ligand, or was on Mo or a silicide. In all 26 whole reactions that were checked against tabulated enthalpies (of metal halides, carbonyls and RuO₄), all four methods put the way from the gaseous precursor to the film too far uphill, by a mean 1.6 to 1.9 eV a molecule (47% to 57% of the mean size). Their spread doesn't show this error, and how it's shared among the steps is unknown."], "members": [{"member": "D0₂₃-ZrAl₃(110)", "note": "On the lowest proposed path DFT couldn't converge this step's saddle, so the barrier is only an estimate, which may be too high or too low. ", "rev-vdW-DF2": 2.29, "r²SCAN+rVV10": 2.47, "optB88-vdW": 2.33, "RPBE": 2.07}, {"member": "ZrSi₂(021)", "note": "On the lowest proposed path DFT couldn't converge this step's saddle, so the barrier is only an estimate, which may be too high or too low. ", "r²SCAN+rVV10": 2.22, "optB88-vdW": 2.08, "RPBE": 1.75}]}]}